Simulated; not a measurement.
{"formula": "RbSrSbS4", "space_group": "P2_1/m", "property": "refractive index and optical absorption", "method": {"name": "r²SCAN+rVV10 by independent particles, moved to HSE06's gap, without excitons, local fields, phonons or spin–orbit coupling", "program": "dft", "known_error": "In our tests on 54 crystals with direct gaps over 1.2 eV, it missed the refractive index measured below the gap by 3% on average, while Abbe numbers were about a quarter too high, and absorption near the edge was often only half the measured."}, "notes": ["If p, d or f levels of Sb form a band edge, spin–orbit coupling mixes them, which can shrink the spread between polarisations.", "The onsets share the error of HSE06's gap. In our tests on 150 semiconductors to which it gave 1 to 4 eV, HSE06 missed the measured gap by 0.3 eV on average, and was up to about 1 eV too narrow in ionic ones.", "The remaining notes are on the crystal's structure and ground state.", "The gap in r²SCAN+rVV10 is typically 20 to 30% too narrow, by our tests."], "values": {"refractive_index_at_long_wavelengths": 2.09, "electronic_permittivity": 4.35, "refractive_index_at_589_nm": 2.18, "refractive_index_at_589_nm_by_polarisation": {"at 33° from c": 2.14, "along b": 2.19, "at 15° from a": 2.2}, "birefringence_at_long_wavelengths": 0.054, "birefringence_at_589_nm": 0.067, "abbe_number": 15, "onset_of_direct_absorption_at_1_per_μm_eV": 3.11, "onset_above_band_gap_eV": 0.03, "onset_of_direct_absorption_at_10_per_μm_eV": 3.48, "direct_absorption_at_589_nm_per_μm": 0, "efficiency_of_an_ideal_solar_cell_0.5_μm_thick_by_direct_absorption_percent": 3.3}, "structure": {"cell": {"a": 7.032, "b": 6.941, "c": 8.934, "beta": 107.42}, "sites": [["Rb", "2e", 0.2338, 0.25, 0.4369], ["Sr", "2e", 0.266, 0.25, 0.9433], ["Sb", "2e", 0.7171, 0.25, 0.8154], ["S", "2e", 0.9155, 0.25, 0.0769], ["S", "2e", 0.9131, 0.25, 0.6474], ["S", "4f", 0.5021, 0.0111, 0.2263]], "relaxed_in": "r²SCAN+rVV10", "starting_structure": "a calculated one from the Alexandria database"}, "ground_state": {"method": "r²SCAN+rVV10", "program": "dft", "energy_above_hull_meV_per_atom": 14, "magnetic_order": "none"}, "notes_on_the_results": {"notes": ["Every transition is moved up by 0.68 eV, which makes the least direct gap 3.08 eV, as in HSE06. That is also its band gap.", "The transition across r²SCAN+rVV10's least direct gap, at Γ, is allowed: its Kane energy 2|p|²/m is 1.34 eV, as a mean over polarisations.", "Some polarisation reaches 1 per μm at 3.08 eV, and at 3.65 eV all of them do, a spread of 0.57 eV. The first polarisation lies along b and the last at 38° from c, 90° apart.", "Up to 10 eV, the mean ε₂, smoothed by 0.1 eV, has peaks of 2.5 at 4.4 eV, 8.3 at 7.2 eV and 6.6 at 8.6 eV.", "Sunlight (AM1.5G) offers 1.4 mA/cm² above the band gap of 3.08 eV, of which a film 500 nm thick on a mirror, with no reflection at its front, absorbs 1.3. With only the radiative loss of a perfect absorber with that gap, a film's efficiency would be 3.3%."]}, "run_times": {"this_property": ["HSE06 single point with band energies (14 atoms, 24 k-points, bands at 3 k-points): 32 s on 16 vCPUs (Intel Xeon).", "r²SCAN+rVV10 single point with independent-particle optics (14 atoms, 40 k-points, 142 bands, k·p interpolation between the k-points): 57 s on 4 vCPUs (AMD EPYC).", "r²SCAN+rVV10 single point with independent-particle optics (14 atoms, 40 k-points, 1 k-point for the optics, 37 empty bands): 23 s on 4 vCPUs (AMD EPYC).", "Together these used 14 vCPU-minutes."]}}